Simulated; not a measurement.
{"step": "CH3CC* → CH2CC* + H*", "face": "C49-TiSi₂(021)", "about": "Part of a network of reactions for the thermal atomic layer deposition of TiSi2 on itself. The slab was cut from the crystal at rev-vdW-DF2's lattice (a = 3.537, b = 13.585, c = 3.572 Å), and is 8.6 Å thick, with its lowest 56% of atoms held and Si outermost. In rev-vdW-DF2 it had the lowest surface energy, by only 0.1%, of 34 endings of 9 low-index faces that aren't polar, each in its smallest cell, at chemical potentials midway between those of the film's equilibria with its two neighbouring solids. In rev-vdW-DF2's tests of this slab with Cl, CO and an adatom, a finer k-mesh than the energies' moved an energy of adsorption by up to 0.010 eV (0.7%), a wider cell (where the site was the same) by 0.01 eV (0.8%), and more held layers by 0.04 eV (3.3%), where the percentages are of those energies' mean size. By rev-vdW-DF2's static energies this ending would take up more Si even at the film's Si-poor limit, so a lone fragment here binds to a face that would probably be partly covered. The solid TiSi2 of a cycle's reactions is the usual form, against which this one's static energy is -0.015 eV an atom in rev-vdW-DF2. The film is taken to be this form of the crystal, though it may grow in another, or be amorphous.", "method": "Plane-wave PAW DFT in our DFT code. rev-vdW-DF2 made the structures and vibrations, from starts that learned potentials proposed, and r²SCAN+rVV10, optB88-vdW and RPBE are single points on those structures. optB88-vdW is close kin to rev-vdW-DF2, so their agreement shows little, and RPBE has no dispersion, so it binds large fragments too weakly. A star marks what is adsorbed. Each fragment is alone in its cell on a clean face, where a film that grows is crowded and rough. Energies are electronic, with no zero-point energy unless they say so. The slab is Ti30Si60, with its lowest 50 atoms held, in a cell of 1.36 nm² by 25 Å, with a dipole correction. Its k-mesh is 2×2 shifted for structures and 3×3 for energies, which are extrapolated from a Gaussian smearing of 0.2 eV. Each energy had a search for lower electronic states. rev-vdW-DF2's also tested for a magnet, and the other methods have spin only where it found one. Wavenumbers are with the slab held still, so by the reduced mass the stretch of a bond to one of its atoms is too low, by up to about half where that atom is much the lighter. Reactants and products are each at their lowest found, and apart, from runs that aren't among those timed here. Atoms count as bonded within 1.22 times the sum of their covalent radii plus 0.1 Å, and hollows of different stacking aren't told apart.", "search": "The learned potential PET-MAD began 18 scans and 40 guesses with the bonds half made, and refined the lowest, which it also tried at 24 other places. Another learned potential climbed from 32 copies of the lowest tops. DFT tried 3 of the lowest paths, and a lower one may exist. Moves between sites and conformers are taken to be faster than the step. One calculator jumped between all these structures, which is the likely cause of any warning on its trajectory's energy.", "known_errors": ["Against 15 barriers of small molecules on Ru, Rh, Ir and NiAl, derived from measurements (three are those of functionals that match molecular beams, one of them RPBE), the mean absolute error was 0.41 eV (46% of the mean size) in rev-vdW-DF2, 0.50 (55%) in r²SCAN+rVV10, 0.35 (39%) in optB88-vdW and 0.16 (18%) in RPBE. On average rev-vdW-DF2 put the 7 from the gas 0.56 eV (77%) too low, the 5 splittings on the surface 0.29 eV (31%) too low and the 3 recombinations 0.28 eV (22%) too high. In rev-vdW-DF2, 29 differences between them of over 0.2 eV (0.87 on average) were 58% off, and 86% had the right sign. So rev-vdW-DF2 missed our pass mark (0.2 eV and 25%, with differences under 50% off and 85% right in sign). RPBE met it. Trends between faces are barely tested. No measured case had a halogen, a precursor or a large ligand, or was on Mo or a silicide.", "A random 162 steps were searched again on PET-MAD alone, about three times as hard and from another seed. In rev-vdW-DF2 its top was over 0.1 eV lower (about 14% of a typical barrier) in 24, and that much higher in 11. Only 10 of the lower ones were converged saddles that lead to the products, and those were at most 0.5 eV lower.", "As a test of the program alone, VASP made r²SCAN+rVV10 single points on the same structures for 1099 steps of smaller fragments without spin. Its barriers differed from our DFT code's by a mean 0.004 eV (0.6% of their mean size), and by at most 0.03."], "outcome": "The top is a saddle that was converged on DFT's forces, with a negative curvature along its mode. DFT relaxations from its two sides gave the structures before and after it. Those could stop at 0.05 eV/Å, so either may be a shelf and no true minimum.", "top_above_the_reactants_eV": {"rev-vdW-DF2": 1.09, "r²SCAN+rVV10": 1.15, "optB88-vdW": 1.16, "RPBE": 1.31, "range": "0.22 eV, 19% of their mean size (0.07 eV without RPBE)"}, "reaction_energy_eV": {"rev-vdW-DF2": 0.23, "r²SCAN+rVV10": 0.08, "optB88-vdW": 0.23, "RPBE": 0.37, "range": "0.29 eV, 127% of their mean size (0.15 eV without RPBE)", "signs": "agree"}, "rates": {"about": "By transition-state theory, at kT/h over the highest in free energy of the top and the two sides, with no tunnelling, diffusion or count of equivalent paths. Where two fragments meet, a constant is per site, and is to be multiplied by both coverages. The adsorbate's atoms vibrate harmonically on a rigid slab, with imaginary modes and those under 50 cm⁻¹ raised to that, which understates the entropy of what is loosely bound.", "°C": [200, 300, 400], "forward": {"rev-vdW-DF2_zero_point_change_to_the_top_eV": -0.16, "rev-vdW-DF2_prefactor_over_the_top_at_300_°C_per_s": "2.1e+12", "log10_rate_constant_per_s": {"rev-vdW-DF2": [2.3, 4.1, 5.3], "r²SCAN+rVV10": [1.7, 3.6, 4.9], "optB88-vdW": [1.6, 3.5, 4.8], "RPBE": [-0.1, 2.1, 3.7], "range": [2.4, 2.0, 1.6], "range_without_RPBE": [0.7, 0.6, 0.5]}}, "backward": {"rev-vdW-DF2_zero_point_change_to_the_top_eV": -0.03, "rev-vdW-DF2_prefactor_over_the_top_at_300_°C_per_s": "2.4e+12", "log10_rate_constant_per_s": {"rev-vdW-DF2": [3.5, 5.1, 6.1], "r²SCAN+rVV10": [1.4, 3.3, 4.6], "optB88-vdW": [2.8, 4.5, 5.7], "RPBE": [2.6, 4.3, 5.5], "range": [2.1, 1.8, 1.5], "range_without_RPBE": [2.1, 1.8, 1.5]}}}, "in_rev-vdW-DF2": {"apart": {"CH3CC*": "C to 1 Si and 2 Ti; C to 1 Si and 1 Ti", "CH2CC*": "C to 1 Si and 2 Ti; C to 1 Ti; C to 1 Si", "H*": "H to 1 Si"}, "along_the_path": {"before": {"eV_against_the_top_on_the_structures_mesh": -1.07, "parting_C3–H5_Å": 1.1, "bonded": "C to 1 Si and 2 Ti; C to 1 Si and 1 Ti"}, "top": {"eV_against_the_top_on_the_structures_mesh": 0.0, "parting_C3–H5_Å": 1.61, "bonded": "C to 1 Si and 2 Ti; C to 1 Si and 1 Ti; C to 1 Ti; H to 1 Si and 1 Ti"}, "after": {"eV_against_the_top_on_the_structures_mesh": -0.39, "parting_C3–H5_Å": 2.61, "bonded": "C to 1 Si and 2 Ti; C to 1 Si and 1 Ti; C to 1 Ti; H to 1 Si and 1 Ti"}}, "at_the_top": {"bonds_to_the_slab_Å": {"C1–Si(s)": [1.9], "C1–Ti(s)": [2.15, 2.25], "C2–Si(s)": [1.95], "C2–Ti(s)": [2.21], "C3–Ti(s)": [2.59], "H5–Si(s)": [1.74], "H5–Ti(s)": [2.05]}, "own_bonds_Å": {"C1–C2": 1.44, "C2–C3": 1.41, "C3–H4": 1.09, "C3–H6": 1.1}, "bader_charge_e": -2.25, "bader_charges_e": {"C1": -1.18, "C2": -0.7, "C3": -0.12, "H4": 0.05, "H5": -0.34, "H6": 0.05}, "work_function_eV": {"clean": 4.95, "with_it": 4.7}, "d_band_centre_of_the_bonded_atoms_when_clean_eV": 1.01, "largest_move_of_a_slab_atom_Å": 0.26, "wavenumbers_cm-1": "835i 206 249 304 371 472 565 586 660 910 945 1007 1098 1170 1307 1429 2975 3071", "structure_Å": "C1 0.00 0.00 0.31; C2 -1.37 0.05 0.74; C3 -1.87 1.18 1.42; H4 -2.93 1.22 1.70; H5 -2.07 2.43 0.42; H6 -1.19 1.75 2.07; Ti(s) -1.20 1.32 -1.07; Ti(s) 1.35 -1.01 -1.01; Si(s) 1.24 1.43 0.18; Si(s) -2.76 -0.81 -0.33; Si(s) -1.28 3.92 0.02"}}, "run_times": ["a search for a fragment's poses with the learned potential PET-MAD (96 atoms): 490 s on 16 vCPUs (AMD EPYC).", "a search for a step's saddles with the learned potential PET-MAD (96 atoms): 752 s on 16 vCPUs (Intel Xeon).", "rev-vdW-DF2 search for a saddle and its ends in our DFT code, with the learned potential PET-MAD choosing the steps, 2 runs (96 atoms): 662 to 1,912 s each on 16 vCPUs (AMD EPYC, Intel Xeon).", "rev-vdW-DF2 relaxation of a slab in our DFT code (90 atoms): 52 s on 16 vCPUs (Intel Xeon).", "rev-vdW-DF2 single point on a slab in our DFT code, with a search for lower electronic states, 3 runs (90 to 96 atoms): 31 to 290 s each on 16 vCPUs (AMD EPYC, Intel Xeon).", "r²SCAN+rVV10 single point on a slab in our DFT code, with a search for lower electronic states, 2 runs (90 to 96 atoms): 119 to 193 s each on 16 vCPUs (AMD EPYC).", "optB88-vdW single point on a slab in our DFT code, with a search for lower electronic states, 2 runs (90 to 96 atoms): 33 to 44 s each on 16 vCPUs (AMD EPYC).", "RPBE single point on a slab in our DFT code, with a search for lower electronic states, 2 runs (90 to 96 atoms): 41 to 44 s each on 16 vCPUs (AMD EPYC).", "searches for saddles and their ends with a learned potential, and not DFT (96 atoms): 19 s on one shared H100.", "rev-vdW-DF2 force constants of an adsorbate by finite differences in our DFT code (96 atoms): 988 s on 16 vCPUs (Intel Xeon)."]}